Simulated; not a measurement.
{"formula": "NiO2", "space_group": "P6_3mc", "property": "lattice thermal conductivity", "of": {"temperature_K": 600}, "method": {"name": "the phonons' Boltzmann equation with three-phonon, four-phonon and isotope scattering, and wave-like tunnelling between branches, on forces from r²SCAN+U+rVV10", "program": "The DFT code, phono3py 4.13 and FourPhonon 1.3, with our own scripts for the force constants", "known_error": "In our test of r²SCAN+rVV10 near 300 K on 14 crystals of layers or chains, and none of molecules, it was typically a factor of 1.4 from the measured value, and mostly too high."}, "notes": ["The conductivity is a mean over directions, for the perfect lattice as it is at 0 K, whether or not that survives to this temperature.", "The force constants were fitted to the forces in 124 randomly displaced supercells, with Born charges found by perturbation theory with r²SCAN+U.", "Across weak bonds the value is the least sure: in three layered crystals, other random supercells moved it by 11 to 24%, and the ratio of the best direction to the worst by up to 37%.", "The strongest bonds set the cubic forces' share, which says little of a loosely held atom.", "The carriers' medians are weighted by the heat that each mode carries, and that of the free path needn't be the product of the other two. These medians follow whichever modes still carry the heat, so more scattering can raise them.", "The carriers' speed along a direction is only its part that way, and the figures that name no direction are of the mean.", "Branches are counted from the lowest at each wavevector.", "The phonons' mesh has 1,805 wavevectors, and a listed mode's share of the heat is that of all its equivalent wavevectors together. The modes nearest Γ also stand for the longer waves that the mesh misses, so their shares, and those of the lowest frequencies, depend on the mesh.", "The grains' walls are taken to scatter every phonon. The values by axis within one grain include tunnelling.", "An element's sites are numbered in the order in which the structure lists them.", "Wavevectors q are in the reciprocal axes of the conventional cell.", "The remaining notes are on the crystal's structure and ground state.", "In a compound of low-spin Fe, Co or Ni without moments, the gap in r²SCAN+U+rVV10 can be too wide as well as too narrow."], "structure": {"cell": {"a": 2.77, "c": 8.703}, "sites": [["Ni", "2b", "1/3", "2/3", 0], ["O", "2a", 0, 0, 0.1085], ["O", "2b", "1/3", "2/3", 0.3916]], "relaxed_in": "r²SCAN+U+rVV10 (U = 2.4 eV on Ni)", "starting_structure": "a calculated one from the Alexandria database"}, "values": {"conductivity_W_per_m_K": 120, "conductivity_by_axis_W_per_m_K": {"a": 170, "b": 170, "c": 1.7}, "isotopically_pure_conductivity_W_per_m_K": 130, "conductivity_in_100_nm_grains_W_per_m_K": 66, "conductivity_by_axis_within_one_100_nm_grain_W_per_m_K": {"a": 98, "b": 98, "c": 1.1}, "frequency_below_which_heat_is_carried_in_100_nm_grains_cm-1": {"50%": 202, "90%": 391}, "percent_of_heat_by_the_lowest_three_branches_in_100_nm_grains": 48, "lattice_thermal_diffusivity_mm2_per_s": 30, "isochoric_heat_capacity_MJ_per_m3_K": 3.81, "heat_carriers": {"median_free_path_nm": 82, "median_speed_km_per_s": 5.2, "median_lifetime_ps": 11, "percent_of_heat_capacity_that_carries_half_the_heat": 7.8}, "heat_carriers_along_the_best_direction": {"median_speed_km_per_s": 4.6, "median_lifetime_ps": 11, "percent_of_heat_capacity_that_carries_half_the_heat": 4.5}, "heat_carriers_along_the_worst_direction": {"median_speed_km_per_s": 1.5, "median_lifetime_ps": 13, "percent_of_heat_capacity_that_carries_half_the_heat": 0.33}, "frequency_below_which_heat_is_carried_cm-1": {"50%": 173, "90%": 345}, "percent_of_heat_by_frequency_cm-1": {"0 to 50": 4, "50 to 100": 14, "100 to 150": 21, "150 to 200": 21, "200 to 250": 15, "250 to 300": 10, "300 to 350": 5, "350 to 400": 3, "400 to 450": 2, "over 450": 4}, "percent_of_heat_by_branch": {"1": 17, "2": 16, "3": 16, "4": 18, "5": 15, "6": 13, "7 to 18": 4}, "modes_that_carry_the_most_heat": [{"branch": 4, "at": "q = (1/19, 0, 1/5)", "equivalent_wavevectors": 12, "frequency_cm-1": 66, "speed_km_per_s": 8.5, "lifetime_ps": 38, "percent_of_heat": 1.9}, {"branch": 4, "at": "q = (1/19, 0, 0)", "equivalent_wavevectors": 6, "frequency_cm-1": 65, "speed_km_per_s": 8.8, "lifetime_ps": 55, "percent_of_heat": 1.5}, {"branch": 5, "at": "q = (1/19, 0, 2/5)", "equivalent_wavevectors": 12, "frequency_cm-1": 70, "speed_km_per_s": 8.1, "lifetime_ps": 29, "percent_of_heat": 1.2}, {"branch": 5, "at": "q = (1/19, 1/19, 1/5)", "equivalent_wavevectors": 12, "frequency_cm-1": 113, "speed_km_per_s": 8.4, "lifetime_ps": 26, "percent_of_heat": 1.1}, {"branch": 2, "at": "q = (1/19, 0, 1/5)", "equivalent_wavevectors": 12, "frequency_cm-1": 41, "speed_km_per_s": 5.2, "lifetime_ps": 48, "percent_of_heat": 1.0}, {"branch": 5, "at": "q = (2/19, 1/19, 1/5)", "equivalent_wavevectors": 24, "frequency_cm-1": 168, "speed_km_per_s": 8.0, "lifetime_ps": 11, "percent_of_heat": 0.8}, {"branch": 5, "at": "q = (2/19, 1/19, 2/5)", "equivalent_wavevectors": 24, "frequency_cm-1": 168, "speed_km_per_s": 7.9, "lifetime_ps": 12, "percent_of_heat": 0.8}, {"branch": 6, "at": "q = (2/19, 1/19, 2/5)", "equivalent_wavevectors": 24, "frequency_cm-1": 169, "speed_km_per_s": 7.8, "lifetime_ps": 12, "percent_of_heat": 0.8}], "heat_capacity_weighted_anharmonic_linewidth_percent_of_frequency": 0.47, "cubic_forces_at_classical_thermal_displacements_percent_of_harmonic": 16, "four_phonon_percent_of_heat_carrying_phonons_scattering": 8, "tunnelling_percent_of_conductivity": 0}, "ground_state": {"method": "r²SCAN+U+rVV10", "program": "dft", "energy_above_hull_meV_per_atom": 155, "magnetic_order": "none"}, "notes_on_the_results": {"notes": ["The conductivity would be 20% higher without four-phonon scattering, and 24% lower in the relaxation-time approximation.", "Our own correction for the longest sound waves, which phono3py's mesh samples poorly, gives 3% of the conductivity.", "By the fitted force constants, the lowest optical mode at Γ is 38 cm⁻¹, moving the atoms mostly perpendicular to c, with 65% of its kinetic energy on Ni and 35% on O (17% on O1 and 17% on O2); and the lowest mode of the waves that double the cell, at A, is 27 cm⁻¹, moving the atoms mostly perpendicular to c, with 65% of its kinetic energy on Ni and 35% on O (18% on O1 and 17% on O2). Under 40 cm⁻¹ the fit can be off by tens of cm⁻¹, and can hide a weak instability. A mode can be low because its atoms are heavy, so these shares needn't show which atom is held most loosely.", "A separate calculation of its harmonic spectrum, by frozen waves, found no imaginary mode at its own wavevectors."]}, "run_times": {"this_property": ["Drawing of randomly displaced supercells: 1 s on 4 vCPUs (Intel Xeon).", "r²SCAN+U+rVV10 single point, 64 runs: from 6 s to 13 s (both of those: 30 atoms, 24 k-points) on 16 vCPUs, summing to 8.7 min.", "r²SCAN+U+rVV10 single point, 64 runs: from 9 s (18 atoms, 32 k-points) to 16 s (24 atoms, 24 k-points) on 4 vCPUs (AMD EPYC), summing to 14 min.", "r²SCAN+U DFPT permittivity and Born charges with their ground state (6 atoms, 300 k-points, further k-points of its own for the field's response): 37 s on 4 vCPUs (AMD EPYC).", "phono3py and FourPhonon, phonon Boltzmann transport with three-phonon scattering and randomly sampled four-phonon processes, after a fit of force constants to given forces (6 atoms, 1,805 three-phonon q-points): 3.1 min on 16 vCPUs (AMD EPYC).", "Together these used 4.1 vCPU-hours."]}}